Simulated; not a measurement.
{"formula": "Ca3Fe2O5Br2", "space_group": "I4/mmm", "property": "one free layer's structure and bands, and the energy to peel it off the crystal", "method": {"name": "r²SCAN+U+rVV10 (U = 2.5 eV on Fe), with HSE06 for the gap that is marked so", "program": "dft", "known_error": "Layers with moments or a Hubbard U are all but untested against measurement, and in our tests of r²SCAN+rVV10 on others its exfoliation energies lay within the wide scatter of measurements for three crystals and 35% under the one measurement for a fourth, the gaps of 11 monolayers were on average a fifth narrower than tunnelling spectra give on a substrate (which itself narrows them), and the ionisation energies of three dichalcogenides were within 0.15 eV of the usual values on a substrate, so that with the narrow gaps their affinities came out 0.4 to 0.6 eV too large, while wide-gap BN's ionisation energy was 1.5 eV too small. Those tests were all without HSE06."}, "notes": ["The gap is called direct or indirect in the zone of the layer's magnetic cell.", "The layer's gap and levels depend on the Hubbard U, and on the program: in our tests on three such layers, two programs' gaps differed by 0.03 to 0.5 eV.", "The layer's values leave out spin–orbit coupling.", "The free layer keeps the order of spins that it has within the crystal, and no other was tried.", "The shortest contact between the crystal's layers is Br–Br.", "The layer was relaxed with about 14 Å of vacuum between its images, keeping its symmetry, and wasn't tested for distortions or unstable vibrations. Its cell is converged to about 0.3% by its stress, with any steps made between relaxations in fixed cells.", "The space group and the ground state are the bulk crystal's, as are the sizes of the errors in the later notes, though their warnings about the method hold for the layer too.", "The remaining notes are on the crystal's structure and ground state.", "In our tests on oxides, the gap in r²SCAN with a U missed measured ones by 0.5 eV on average, and was about as often too wide as too narrow.", "r²SCAN+U+rVV10 can choose the wrong magnetic order, or give one to a crystal that really has none."], "caution": "Some of these results are doubtful; see the notes after them.", "values": {"exfoliation_energy_meV_per_Å2": 18.4, "exfoliation_energy_meV_per_atom": 23, "layer_band_gap_eV": 2.66, "layer_gap_is_direct": null, "layer_least_direct_gap_eV": 2.68, "layer_least_direct_gap_at": "a point near X", "layer_band_gap_hse06_eV": 3.69, "layer_ionisation_energy_eV": 6.52, "layer_electron_affinity_eV": 3.86, "layer_magnetic_order": "antiferromagnetic", "layer_thickness_between_outermost_nuclei_Å": 9.87, "layer_strain_when_freed_percent": -0.2, "layer_spacing_in_the_crystal_Å": 12.49, "shortest_contact_between_layers_Å": 3.83}, "structure": {"free_layer": {"layer_group_in_its_standard_setting": "p4/mmm", "cell": {"a": 5.46, "b": 5.46, "gamma": 90.0}, "columns": ["element", "x", "y", "height_Å", "moment_within_its_sphere_μB"], "atoms": [["Ca", 0.0, 0.0, -3.531, 0.0], ["Ca", 0.5, 0.5, -3.531, 0.0], ["Ca", 0.0, 0.0, 0.0, 0.0], ["Ca", 0.5, 0.5, 0.0, 0.0], ["Ca", 0.0, 0.0, 3.531, 0.0], ["Ca", 0.5, 0.5, 3.531, 0.0], ["Fe", 0.0, 0.5, -1.88, -3.76], ["Fe", 0.5, 0.0, -1.88, 3.76], ["Fe", 0.0, 0.5, 1.88, 3.76], ["Fe", 0.5, 0.0, 1.88, -3.76], ["O", 0.25, 0.25, -2.124, 0.0], ["O", 0.25, 0.75, -2.124, 0.0], ["O", 0.75, 0.25, -2.124, 0.0], ["O", 0.75, 0.75, -2.124, 0.0], ["O", 0.0, 0.5, 0.0, 0.0], ["O", 0.5, 0.0, 0.0, 0.0], ["O", 0.25, 0.25, 2.124, 0.0], ["O", 0.25, 0.75, 2.124, 0.0], ["O", 0.75, 0.25, 2.124, 0.0], ["O", 0.75, 0.75, 2.124, 0.0], ["Br", 0.0, 0.5, -4.934, -0.02], ["Br", 0.5, 0.0, -4.934, 0.02], ["Br", 0.0, 0.5, 4.934, 0.02], ["Br", 0.5, 0.0, 4.934, -0.02]], "relaxed_in": "r²SCAN+U+rVV10 (U = 2.5 eV on Fe)"}, "bulk_crystal": {"cell": {"a": 3.867, "c": 24.987}, "sites": [["Ca", "2a", 0, 0, 0], ["Ca", "4e", 0, 0, 0.1412], ["Fe", "4e", 0, 0, 0.4248], ["O", "2b", 0, 0, 0.5], ["O", "8g", 0, 0.5, 0.0849], ["Br", "4e", 0, 0, 0.3037]], "relaxed_in": "r²SCAN+U+rVV10 (U = 2.5 eV on Fe)", "starting_structure": "a calculated one from the Materials Project"}}, "ground_state": {"method": "r²SCAN+U+rVV10", "program": "dft", "energy_above_hull_meV_per_atom": 8, "magnetic_order": "antiferromagnetic"}, "notes_on_the_results": {"notes": ["The layer's gap comes out indirect, with its valence top at X and its conduction bottom at a point 0.4 of the way from Γ to X, but by under 0.1 eV, too little for the method to settle.", "In HSE06, by the DFT code, at the same positions and without spin–orbit coupling, the layer's gap is 3.69 eV. The crystal's gap in HSE06 is 3.69 eV.", "The cell given is the layer's magnetic one, with 2 times the area of its chemical cell."]}, "run_times": {"this_property": ["r²SCAN+U+rVV10 single point, 4 runs (24 atoms, spin-polarised): from 9 s (25 k-points, cell with vacuum) to 16 s (75 k-points) on 16 vCPUs, summing to 47 s.", "r²SCAN+U+rVV10 relaxation in a fixed cell, 3 runs (24 atoms, 25 k-points, spin-polarised, cell with vacuum, 5 steps): 11 to 15 s each on 16 vCPUs (AMD EPYC), summing to 38 s.", "r²SCAN+U+rVV10 single point with band energies, 3 runs (24 atoms, 25 k-points, spin-polarised, cell with vacuum): from 15 s (bands at 15 k-points) to 29 s (bands at 28 k-points) on 16 vCPUs (AMD EPYC), summing to 62 s.", "HSE06 single point with band energies (24 atoms, 16 k-points, bands at 2 k-points, spin-polarised, cell with vacuum): 93 s on 32 vCPUs (Intel Xeon).", "HSE06 single point with band energies (24 atoms, 36 k-points, bands at 8 k-points, spin-polarised): 90 s on 16 vCPUs (AMD EPYC).", "Together these used 1.9 vCPU-hours."]}}